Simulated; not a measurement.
{"formula": "KCuZrSe3", "space_group": "Cmcm", "property": "point defect", "of": {"defect": "Cu on Zr's site"}, "method": {"name": "r²SCAN supercell at one k-point, searched from several starting structures in PBEsol, corrected for its size, and set against HSE06's band edges", "program": "VASP 6.6.1, with our DFT code for the band edges and the permittivity, and pydefect 0.10.1 for the correction"}, "notes": ["The remaining notes are on the crystal's structure and ground state.", "r²SCAN puts Cu's and Ag's filled d levels too high, so such a compound's gap is typically 0.6 to 1.1 eV too narrow, and can close."], "caution": "Some of these results are doubtful; see the notes after them.", "values": {"host_band_gap_eV": 1.01, "stable_charges": [-1, -2, -3], "further_charges_may_be_stable": true, "transition_levels": [{"charges": "-1/-2", "above_valence_band_eV": null, "below_conduction_band_eV": null}, {"charges": "-2/-3", "above_valence_band_eV": 0.45, "below_conduction_band_eV": 0.56}], "formation_energy_with_fermi_level_at_valence_band_top_eV": {"-1": null, "-2": 1.54, "-3": 2.0}, "formation_energy_with_fermi_level_in_mid_gap_eV": 0.48, "growth_for_these_energies": {"favours_the_defect": "most", "chemical_potentials_from_elements_at_0_K_eV": {"Cu": -0.38, "Zr": -5.08}, "in_equilibrium_with": ["solid CuSe from our own calculations", "solid K₃CuSe₁₃ (structure by analogy)", "solid KCu₂Se₂ from the Materials Project"]}, "opposite_growth": {"chemical_potentials_from_elements_at_0_K_eV": {"Cu": 0.0, "Zr": -2.21}, "in_equilibrium_with": ["elemental Cu", "solid KZr₂Se₄ from our own calculations", "solid K₂ZrSe₃ (structure by analogy)"], "adds_to_formation_energy_eV": 2.49}, "unpaired_electrons": {"-2": 1, "-3": 0}}, "structure": {"cell": {"a": 3.898, "b": 14.682, "c": 10.206}, "sites": [["K", "4c", 0, 0.2519, 0.25], ["Cu", "4c", 0, 0.5328, 0.25], ["Zr", "4a", 0, 0, 0], ["Se", "4c", 0, 0.9328, 0.25], ["Se", "8f", 0, 0.3765, 0.5541]], "relaxed_in": "r²SCAN", "starting_structure": "a calculated one from the Materials Project"}, "ground_state": {"method": "r²SCAN", "program": "our DFT code", "energy_above_hull_meV_per_atom": 0, "magnetic_order": "none"}, "notes_on_the_results": {"notes": ["Charges from −1 to −3 were calculated, in a supercell of 60 atoms whose images lie 10.2 Å apart. There, at one mean-value k-point, away from Γ, VASP relaxed twelve defect structures with PBEsol, and then, with r²SCAN, the best at each charge that the defect held. A relaxation stops, often at its first step in the second functional, once it is predicted to gain under 4 meV more in the first or 8 meV in the second, and that gain is counted. One that runs out of steps may have up to 50 meV left. The size correction (after Kumagai and Oba) uses a static permittivity of 8 to 137 by axis, from our DFT code's perturbation theory with r²SCAN. That functional gives this crystal a direct gap of only 0.51 eV, so the permittivity is a rough one, from a coarse k-mesh that avoids the points of high symmetry.", "Aligned by the mean electrostatic potential, HSE06's valence-band top lies 0.39 eV below r²SCAN's, and its conduction-band bottom 0.11 eV above r²SCAN's, whose gap is 0.51 eV with the supercell's settings. Unless it is said below, a deep level stays put while those edges move, so its depth changes by that edge's shift.", "The level (−1/−2) isn't given: a further hole may well be held like the one before it, but this method can't show how deeply. It isn't known whether the defect can turn positive.", "At a charge of −3, it has 3 Se at 2.40 Å and 2 Cu at 2.62 Å, where Zr had 6 Se at 2.72 Å and 4 Cu at 3.25 Å (of which 2 Cu are now 4.29 Å away and 3 Se are now 3.52 to 3.78 Å away), and lies 1.2 Å off the site. At a charge of −2, with one unpaired electron and 35% of the atoms' spin on one Cu, it has 6 Se at 2.61 to 2.76 Å and 4 Cu at 3.32 to 3.37 Å, where Zr had 6 Se at 2.72 Å and 4 Cu at 3.25 Å.", "The following capture's numbers are only for information, and aren't settled, since its level may in truth be shallow. At a charge of −2 the defect can capture an electron from the conduction-band bottom, which frees 0.56 eV. The atoms then move, by 11.3 amu^½ Å in mass-weighted distance, and give 0.52 eV to phonons, so the emission peaks at 0.04 eV. Of that relaxation, 0.10 eV is the correction for the cell's size, mostly for the ions' polarisation beyond it. The motion and its forces are only those within the cell. By the forces that set off that motion, the phonons' mean energy is 11 meV, and so the Huang–Rhys factor is 49. That makes the band 0.18 eV wide at half its height in the cold, and 0.39 eV at 300 K. The two states' parabolas cross 0.00 eV up, which is the classical barrier to capture without light. Any error in HSE06's gap passes into these energies.", "Where Cu has a partly filled d or f shell, its levels are less sure, since r²SCAN misplaces such a shell. Not every starting structure settled in the search for a distortion that traps a hole at a charge of −3, so a lower state at a charge of −2 may have been missed.", "These further numbers aren't settled. By r²SCAN's own states, at −1, −2 and −3, (−1/−2) lies 0.03 eV inside the valence band. A carrier in a wide orbital is counted from its band edge there, and moves with it from r²SCAN to HSE06. The energy of so spread a hole depends on the cell. At its one k-point, the perfect crystal's highest filled level lies 0.15 eV below the valence-band top. At a charge of −2 the search for a trapped hole found one that is bound by 0.42 eV, but its level reached the gap's other edge, where this method can't follow it. The distortion that traps the hole costs 0.31 eV, so that its light would peak at 0.28 eV.", "Whether a charge more positive than −1 is stable isn't known, since that turns on an energy that this method can't give.", "These numbers aren't settled, and are only for information. With the Fermi level at the valence-band top, the formation energy came out at 1.53 eV or less at a charge of 0 and 1.53 eV or less at −1. A bound isn't a run's energy, but that of the next charge with a weakly bound carrier added.", "With the Fermi level less than 0.35 eV below the conduction-band bottom its energy is below zero, so it would form until it had pushed the Fermi level back.", "The depth of the level (−2/−3) is nearly all the valence-band top's move to HSE06's and the size correction, so it may in truth be shallow. Each charge's spin was chosen at a k-point that splits degenerate levels, and in PBEsol unless another came close there, so a higher one may be the true one. Only the nearest neighbours are listed, so longer bonds may be left out."], "on_the_method": {"known_error": "This sort of defect wasn't checked systematically, but donors' levels deeper than 0.1 eV were 0.4 eV from measured ones on average, and anion vacancies' 0.6 eV; formation energies were 0.5 eV off for Schottky and Frenkel pairs, nearly all in halides, and a like calculation of neutral oxygen vacancies was 0.8 eV off."}}, "run_times": {"this_property": ["Our DFT code, r²SCAN single point (12 atoms, 48 k-points): 15 s on 4 vCPUs (Intel Xeon Platinum 8488C).", "Our DFT code, HSE06 single point with band energies (12 atoms, 81 k-points, bands at 3 k-points): 5.0 min on 16 vCPUs (Intel Xeon).", "Our DFT code, r²SCAN single point with band energies (12 atoms, 81 k-points, bands at 4 k-points): 9 s on 4 vCPUs (AMD EPYC).", "Our DFT code, r²SCAN DFPT permittivity and Born charges with their ground state (12 atoms, 48 k-points): 2.6 min on 16 vCPUs (AMD EPYC).", "Our DFT code, r²SCAN DFPT Γ-point phonons with their ground state (12 atoms, 48 k-points): 41 min on 16 vCPUs (Intel Xeon).", "pydefect, finite-size charge corrections, 26 runs: 2 to 7 s each on 4 vCPUs (AMD EPYC), summing to 89 s.", "Its runs, timed or not, include those on the perfect crystal, and any on an element, but not those behind its hull of competing phases."]}}